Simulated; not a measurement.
{"formula": "C2H7IN6", "space_group": "Pna2_1", "property": "refractive index and optical absorption", "method": {"name": "r²SCAN+rVV10 by independent particles, moved to HSE06's gap, without excitons, local fields, phonons or spin–orbit coupling", "program": "dft", "known_error": "In our tests on three crystals of molecules or rare-gas atoms the refractive index was 6 to 9% too high, partly because their relaxed cells are denser than the measured ones."}, "notes": ["If p, d or f levels of I form a band edge, spin–orbit coupling mixes them, which can brighten a weak or forbidden transition, though not one that parity forbids, and can shrink the spread between polarisations.", "The onsets rest on HSE06's gap, which is too narrow in such crystals, and leave out excitons, which lower a real edge and so take back much of that error, or reverse it. In our two tests, that gap lay 0.3 and 0.4 eV above the measured edge of absorption.", "Coordinates of k are in the reciprocal axes of the conventional cell.", "The remaining notes are on the crystal's structure and ground state.", "In a crystal of molecules, the gap in r²SCAN+rVV10 was typically 35 to 45% narrower than by G₀W₀ in our tests.", "With spin–orbit coupling a gap in r²SCAN+rVV10 is usually too narrow, so it needn't be nearer the real one than the gap without."], "caution": "Some of these results are doubtful; see the notes after them.", "values": {"refractive_index_at_long_wavelengths": 1.72, "electronic_permittivity": 2.94, "refractive_index_at_589_nm": 1.75, "refractive_index_at_589_nm_by_polarisation": {"along a": 1.8, "along b": 1.74, "along c": 1.71}, "birefringence_at_long_wavelengths": 0.087, "birefringence_at_589_nm": 0.095, "abbe_number": 31, "onset_of_direct_absorption_at_1_per_μm_eV": 4.32, "onset_above_band_gap_eV": 0.21, "onset_of_direct_absorption_at_10_per_μm_eV": 5.38, "direct_absorption_at_589_nm_per_μm": 0, "efficiency_of_an_ideal_solar_cell_0.5_μm_thick_by_direct_absorption_percent": 0.0}, "structure": {"cell": {"a": 9.173, "b": 16.96, "c": 4.876}, "sites": [["C", "4a", 0.0886, 0.1559, 0], ["C", "4a", 0.1702, 0.8899, 0.4897], ["H", "4a", 0.0498, 0.4427, 0.2175], ["H", "4a", 0.0677, 0.2185, 1.0342], ["H", "4a", 0.1147, 0.5302, 0.1033], ["H", "4a", 0.1662, 0.8001, 0.2123], ["H", "4a", 0.1833, 0.1375, 0.1177], ["H", "4a", 0.1063, 0.1439, 0.7828], ["H", "4a", 0.1689, 0.3513, 0.7388], ["N", "4a", 0.026, 0.944, 0.7992], ["N", "4a", 0.0353, 0.8894, 0.5956], ["N", "4a", 0.1493, 0.9773, 0.8254], ["N", "4a", 0.1192, 0.4701, 0.0834], ["N", "4a", 0.2232, 0.847, 0.2894], ["N", "4a", 0.2407, 0.9456, 0.6349], ["I", "4a", 0.0688, 0.6793, 0.9764]], "relaxed_in": "r²SCAN+rVV10", "starting_structure": "a measured one from the Crystallography Open Database"}, "ground_state": {"method": "r²SCAN+rVV10", "program": "dft", "energy_above_hull_meV_per_atom": 281, "magnetic_order": "none"}, "notes_on_the_results": {"notes": ["Every transition is moved up by 0.87 eV, which makes the least direct gap 4.12 eV, as in HSE06. That is also its band gap, to within 0.02 eV.", "The transition across r²SCAN+rVV10's least direct gap, at a point near k = (0.22, 0, 0), is weak: its Kane energy 2|p|²/m is 0.01 eV, as a mean over polarisations (0.01 along a, 0.01 along b and 0.02 along c). Several states lie at each end, and the Kane energy is summed over those at one end. The first transition at that point whose mean Kane energy is 1 eV or more lies 1.29 eV higher.", "Some polarisation reaches 1 per μm at 4.29 eV, and at 4.45 eV all of them do, a spread of 0.15 eV. By axis, it is first reached at 4.30 eV along a, 4.29 eV along b and 4.45 eV along c.", "Up to 11 eV, the mean ε₂, smoothed by 0.1 eV, has 6 peaks, of which the lowest in energy and the most prominent are 0.52 at 4.6 eV, 1.3 at 5.7 eV, 4.8 at 7.7 eV and 5.0 at 9.1 eV.", "Spin–orbit coupling, which is left out, narrows the least direct gap by 0.20 eV, and may move the onsets by as much.", "The remaining notes are on the crystal's structure and ground state.", "Its volume ends 5% smaller and its cell's c ends 11% shorter than in the measured structure from which it began. The calculation leaves out thermal and zero-point expansion."]}, "run_times": {"this_property": ["HSE06 single point with band energies (64 atoms, 8 k-points, bands at 5 k-points): 31 s on 32 vCPUs (AMD EPYC).", "r²SCAN+rVV10 single point with independent-particle optics (64 atoms, 30 k-points, 295 bands, k·p interpolation between the k-points): 1.9 min on 16 vCPUs (Intel Xeon).", "r²SCAN+rVV10 single point with independent-particle optics (64 atoms, 30 k-points, 1 k-point for the optics, 94 empty bands): 88 s on 16 vCPUs (Intel Xeon).", "Together these used 71 vCPU-minutes."]}}